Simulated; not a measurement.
{"material": "amorphous SiO₂/largely crystalline HfO₂ with an oxide layer of 50% Mg and 50% U", "family": "dipole layers between amorphous silica and largely crystalline hafnia", "design": {"dopant": "U", "codopant": "Mg", "share": 50}, "added_cations_1e14_per_cm2": {"Mg": 3.63, "U": 3.63}, "method": "Learned potentials made this structure. NEP89 quenched the two films, and PET-MAD relaxed them, and then, with every mass set to 25 u, melted the middle of the stack at 5000 K, held it at 3200 K for 4.5 ps, cooled it to 1400 K in 9 ps and then to 100 K, and relaxed it. r²SCAN at 500 eV (PAW, Γ point, dipole correction) then relaxed it for up to 12 steps, towards 0.12 eV/Å. Atoms tagged 0 stayed where the potentials put them, and those tagged 2 moved as one body. The undoped stacks' and crystalline oxides' values were calculated beforehand in the DFT code, with the same PAW files. A threshold shift is the vacuum step of a blank, which is the same stack with a layer of HfO₂, less this stack's.", "check_against_measurements": "This method missed its check: for six elements, differences between mean shifts were 0.32 V off, where 0.25 was allowed and predicting no change gives 0.44. That supports a large change's direction, and not its size. The other quantities are unchecked. No measured shift was compared for U.", "limits": "There is no silicon channel, gate metal or fixed charge, and the layer was put at the interface by hand. The potentials have no explicit long-range electrostatics. PET-MAD's energies favour large dipoles more than r²SCAN's do, so it probably exaggerates differences between layers. The slab's free faces can set its gap. The melt's height is fixed by an assumed volume for each oxide, which the added thickness mostly repeats.", "note": "This is one small glass. Its step scatters from glass to glass by 0.6 to 1.2 V, depending on the layer, so only the mean of many is a prediction. A state's shares are as the DFT code divides it among the atoms, and another division would give other shares.", "zero_of_the_shifts": "The blank only adds HfO₂ to HfO₂, which should shift nothing, yet its vacuum step lies 0.26 ± 0.05 V from that of the stack with no layer, for an unknown cause. So the zero of these shifts is unsure by about that much, and those from the blank were mostly more negative than the measured ones.", "threshold_shift_of_all_cells_V": {"mean": -0.366, "standard_error": 0.068, "cells": 126, "mean_from_the_stack_with_no_layer": -0.092}, "r2SCAN": {"vacuum_step_hafnia_less_silica_eV": -2.092, "slab_gap_eV": 1.086, "highest_filled_state_shares": {"Si": 0.04, "O": 0.94, "Hf": 0.0, "U": 0.01, "Mg": 0.01}, "lowest_empty_state_shares": {"Si": 0.01, "O": 0.12, "Hf": 0.0, "U": 0.87, "Mg": 0.0}, "threshold_shift_V": 0.845, "largest_force_left_eV_per_angstrom": 0.093, "dopants": {"Mg": {"effective_coordination_number": 4.1, "oxygen_bond_angstrom": 2.005, "share_of_its_oxygens_on_Si": 0.53, "share_of_its_oxygens_on_Hf": 0.4}, "U": {"effective_coordination_number": 5.42, "oxygen_bond_angstrom": 2.083, "share_of_its_oxygens_on_Si": 0.35, "share_of_its_oxygens_on_Hf": 0.57}}, "Si_O_Si_bridges": 39, "oxygens_on_one_Si": 18, "O_O_bonds": 0}, "structure_from_the_learned_potentials": {"cell_angstrom": [10.5, 10.5, 29.0], "elements": "Si O O O O O O Si O Si O O Si O Si Si O O O O O O O Si O Si Si Si O Si O O Si O Si O O O Si Si O O O O O O Si Si O O O O O O Si Si O O O O O Si Si O O O O Si O Si O Si Hf O O Hf O O Hf Hf Hf O O Hf O O Hf O O O O O O Hf Hf O O Hf O O O O O O O O Hf O O Hf O O Hf Hf O O Hf O O O O O O Hf O Hf O O O Hf O O O Hf Hf Hf Hf O O O O O Hf Hf U O O O Mg O O O O O Mg U O U O O O U Mg O O O Mg O", "tags": "111010101010111010011001010101100011111010010110000111001101001101000001211112221112221121212212111211121112221221221211222121111212212121212222111111111111111111111111", "positions_angstrom": [[0.284, 0.743, 12.764], [9.966, 9.86, 16.752], [8.39, 4.17, 13.15], [4.388, 4.452, 6.002], [8.496, 5.703, 10.535], [7.135, 4.186, 5.935], [1.745, 1.199, 13.239], [8.097, 5.47, 6.31], [8.173, 8.131, 11.614], [2.338, 1.19, 5.746], [6.295, 1.339, 9.735], [5.652, 2.505, 7.379], [5.362, 6.264, 8.954], [6.261, 6.757, 10.184], [9.952, 0.375, 15.483], [0.326, 8.301, 8.371], [8.208, 3.657, 15.916], [5.387, 7.601, 7.979], [7.51, 8.94, 6.913], [2.037, 9.135, 18.269], [7.198, 0.395, 12.121], [2.685, 3.723, 7.714], [7.8, 0.941, 7.503], [0.82, 3.996, 10.088], [9.202, 10.196, 5.357], [6.848, 1.694, 11.231], [0.176, 9.542, 5.689], [3.242, 5.43, 10.918], [9.549, 5.746, 5.609], [1.889, 10.314, 10.328], [10.492, 3.826, 11.452], [5.148, 8.707, 5.718], [6.307, 1.23, 8.151], [0.181, 9.492, 7.303], [3.247, 9.201, 12.845], [6.654, 0.906, 17.839], [9.5, 7.667, 9.131], [3.85, 6.062, 9.508], [9.296, 6.01, 9.154], [5.132, 10.328, 5.974], [5.222, 4.989, 14.583], [1.743, 5.409, 5.774], [5.978, 4.854, 8.216], [2.405, 4.106, 10.404], [0.517, 6.892, 7.581], [2.627, 1.145, 9.642], [7.491, 6.786, 11.232], [0.481, 6.482, 6.007], [0.49, 7.967, 5.221], [2.345, 2.781, 5.288], [3.814, 0.568, 5.428], [3.003, 9.686, 11.317], [1.373, 9.047, 9.39], [9.678, 1.9, 12.86], [2.765, 4.144, 6.144], [6.256, 7.944, 6.649], [0.212, 5.272, 9.348], [6.834, 6.163, 12.643], [8.501, 5.274, 7.886], [8.102, 2.709, 10.961], [6.557, 0.323, 5.311], [7.849, 10.387, 6.242], [3.674, 4.643, 14.985], [5.291, 1.763, 15.068], [1.267, 0.123, 5.116], [0.786, 2.745, 9.071], [5.297, 0.058, 7.6], [2.272, 2.344, 8.459], [1.971, 1.234, 7.33], [5.749, 4.013, 6.825], [7.004, 6.656, 6.03], [9.152, 3.219, 12.083], [10.041, 2.155, 23.448], [10.152, 7.37, 19.468], [9.216, 2.141, 18.297], [0.803, 5.756, 19.735], [5.106, 7.735, 15.966], [3.643, 3.904, 23.875], [2.201, 7.402, 22.353], [4.792, 5.652, 23.441], [3.114, 3.804, 18.463], [3.459, 3.905, 16.425], [6.601, 3.393, 17.853], [10.039, 5.654, 23.457], [6.041, 5.653, 21.856], [6.083, 0.402, 23.822], [0.37, 2.191, 19.656], [1.92, 3.832, 20.226], [8.892, 7.405, 23.884], [4.391, 5.091, 11.923], [8.895, 0.411, 23.883], [1.788, 2.151, 18.272], [8.892, 3.903, 23.878], [4.79, 9.15, 23.447], [0.692, 8.992, 19.783], [0.791, 9.148, 21.872], [7.421, 8.913, 18.147], [8.605, 4.141, 17.973], [10.06, 4.158, 19.456], [0.834, 3.906, 23.821], [6.734, 7.435, 20.288], [1.92, 8.556, 13.512], [7.58, 5.846, 18.366], [3.319, 9.151, 22.059], [7.305, 3.804, 20.22], [0.464, 4.706, 14.265], [1.417, 6.609, 13.488], [8.57, 2.155, 22.059], [0.835, 0.404, 23.821], [7.456, 7.404, 22.35], [9.962, 6.962, 14.027], [3.643, 7.402, 23.874], [10.042, 9.154, 23.458], [6.123, 5.472, 19.771], [8.57, 9.156, 22.072], [3.315, 5.653, 22.058], [8.61, 0.163, 18.032], [0.798, 2.153, 21.866], [0.694, 1.413, 15.541], [7.354, 0.456, 20.188], [0.789, 5.657, 21.87], [3.322, 2.151, 22.065], [6.084, 3.909, 23.822], [6.014, 2.181, 19.527], [3.644, 0.4, 23.878], [6.134, 9.346, 19.778], [4.572, 8.992, 18.546], [4.373, 8.004, 12.849], [3.132, 3.36, 14.028], [7.457, 0.405, 22.355], [2.14, 7.424, 20.276], [8.568, 5.656, 22.068], [6.083, 7.399, 23.817], [6.58, 7.274, 17.313], [7.454, 3.906, 22.35], [6.795, 2.16, 16.251], [4.79, 2.152, 23.454], [2.85, 6.002, 14.74], [6.044, 2.159, 21.871], [2.224, 5.645, 18.323], [0.833, 7.405, 23.831], [6.044, 9.148, 21.864], [2.205, 3.902, 22.349], [2.206, 0.401, 22.351], [3.291, 0.262, 18.525], [1.988, 0.384, 20.23], [10.036, 0.142, 19.533], [8.407, 0.947, 15.81], [5.872, 4.276, 12.727], [6.688, 8.977, 14.066], [7.415, 6.57, 15.589], [4.695, 3.942, 19.735], [9.989, 10.23, 13.898], [5.026, 6.376, 18.334], [5.688, 0.684, 13.41], [2.858, 1.612, 14.955], [5.778, 2.405, 12.216], [5.778, 7.224, 14.158], [4.767, 0.487, 20.053], [9.807, 5.37, 16.841], [4.304, 1.987, 18.172], [9.219, 5.274, 14.887], [3.288, 7.378, 18.5], [0.535, 0.166, 11.26], [3.916, 10.438, 13.676], [2.044, 6.293, 11.664], [8.228, 9.461, 12.891], [3.068, 0.284, 16.327]]}, "structure_after_r2SCAN": {"cell_angstrom": [10.5, 10.5, 29.0], "elements": "Si O O O O O O Si O Si O O Si O Si Si O O O O O O O Si O Si Si Si O Si O O Si O Si O O O Si Si O O O O O O Si Si O O O O O O Si Si O O O O O Si Si O O O O Si O Si O Si Hf O O Hf O O Hf Hf Hf O O Hf O O Hf O O O O O O Hf Hf O O Hf O O O O O O O O Hf O O Hf O O Hf Hf O O Hf O O O O O O Hf O Hf O O O Hf O O O Hf Hf Hf Hf O O O O O Hf Hf U O O O Mg O O O O O Mg U O U O O O U Mg O O O Mg O", "tags": "111010101010111010011001010101100011111010010110000111001101001101000001211112221112221121212212111211121112221221221211222121111212212121212222111111111111111111111111", "positions_angstrom": [[0.456, 0.746, 12.69], [10.262, 9.753, 16.641], [8.509, 4.117, 13.155], [4.388, 4.452, 6.002], [8.572, 5.639, 10.506], [7.135, 4.186, 5.935], [1.938, 1.198, 13.144], [8.097, 5.47, 6.31], [8.333, 8.072, 11.579], [2.338, 1.19, 5.746], [6.367, 1.329, 9.738], [5.652, 2.505, 7.379], [5.414, 6.272, 8.946], [6.361, 6.769, 10.147], [10.234, 0.287, 15.394], [0.326, 8.301, 8.371], [8.478, 3.601, 15.857], [5.387, 7.601, 7.979], [7.51, 8.94, 6.913], [2.39, 9.015, 18.104], [7.428, 0.333, 12.048], [2.685, 3.723, 7.714], [7.8, 0.941, 7.503], [0.908, 4.022, 10.098], [9.202, 10.196, 5.357], [7.025, 1.643, 11.189], [0.176, 9.542, 5.689], [3.374, 5.389, 10.94], [9.549, 5.746, 5.609], [1.984, 10.292, 10.257], [10.608, 3.887, 11.482], [5.148, 8.707, 5.718], [6.307, 1.23, 8.151], [0.181, 9.492, 7.303], [3.417, 9.167, 12.756], [6.974, 0.819, 17.715], [9.515, 7.652, 9.137], [3.928, 6.072, 9.555], [9.358, 5.985, 9.118], [5.132, 10.328, 5.974], [5.484, 4.868, 14.56], [1.743, 5.409, 5.774], [5.978, 4.854, 8.216], [2.496, 4.101, 10.417], [0.517, 6.892, 7.581], [2.701, 1.144, 9.615], [7.606, 6.766, 11.164], [0.481, 6.482, 6.007], [0.49, 7.967, 5.221], [2.345, 2.781, 5.288], [3.814, 0.568, 5.428], [3.093, 9.649, 11.254], [1.426, 9.018, 9.36], [9.865, 1.903, 12.856], [2.765, 4.144, 6.144], [6.256, 7.944, 6.649], [0.291, 5.276, 9.332], [6.97, 6.142, 12.604], [8.501, 5.274, 7.886], [8.276, 2.665, 10.931], [6.557, 0.323, 5.311], [7.849, 10.387, 6.242], [3.921, 4.533, 14.876], [5.54, 1.675, 14.994], [1.267, 0.123, 5.116], [0.82, 2.741, 9.125], [5.297, 0.058, 7.6], [2.272, 2.344, 8.459], [1.971, 1.234, 7.33], [5.749, 4.013, 6.825], [7.004, 6.656, 6.03], [9.293, 3.202, 12.07], [10.398, 2.014, 23.293], [10.486, 7.255, 19.343], [9.535, 2.034, 18.194], [1.127, 5.637, 19.581], [5.29, 7.644, 15.872], [4.0, 3.763, 23.72], [2.557, 7.262, 22.198], [5.148, 5.511, 23.286], [3.432, 3.667, 18.346], [3.647, 3.704, 16.261], [6.862, 3.296, 17.741], [10.396, 5.513, 23.302], [6.398, 5.512, 21.701], [6.44, 0.261, 23.667], [0.686, 2.082, 19.525], [2.255, 3.703, 20.074], [9.248, 7.264, 23.728], [4.547, 5.028, 11.922], [9.251, 0.27, 23.728], [2.12, 2.003, 18.152], [9.249, 3.762, 23.723], [5.146, 9.009, 23.292], [1.04, 8.867, 19.637], [1.147, 9.007, 21.716], [7.746, 8.811, 18.01], [8.889, 4.034, 17.908], [10.381, 4.042, 19.356], [1.191, 3.765, 23.666], [7.009, 7.29, 20.099], [2.152, 8.532, 13.538], [7.832, 5.738, 18.206], [3.675, 9.01, 21.904], [7.653, 3.68, 20.048], [0.671, 4.729, 14.248], [1.633, 6.59, 13.52], [8.927, 2.014, 21.904], [1.191, 0.263, 23.666], [7.813, 7.264, 22.194], [10.161, 6.967, 14.037], [3.999, 7.261, 23.719], [10.398, 9.013, 23.303], [6.409, 5.317, 19.621], [8.926, 9.016, 21.917], [3.672, 5.512, 21.903], [8.915, 0.064, 17.94], [1.154, 2.012, 21.711], [1.011, 1.298, 15.465], [7.699, 0.316, 20.034], [1.146, 5.516, 21.714], [3.678, 2.01, 21.91], [6.44, 3.768, 23.666], [6.339, 2.053, 19.397], [4.0, 0.26, 23.722], [6.469, 9.209, 19.639], [4.955, 8.814, 18.366], [4.576, 8.009, 12.745], [3.402, 3.29, 13.866], [7.814, 0.264, 22.2], [2.486, 7.292, 20.109], [8.925, 5.515, 21.913], [6.439, 7.258, 23.662], [6.804, 7.194, 17.243], [7.811, 3.765, 22.194], [7.075, 2.082, 16.137], [5.146, 2.012, 23.299], [3.137, 5.926, 14.679], [6.4, 2.018, 21.716], [2.53, 5.497, 18.16], [1.19, 7.264, 23.676], [6.4, 9.008, 21.709], [2.562, 3.761, 22.194], [2.563, 0.26, 22.195], [3.631, 0.133, 18.357], [2.37, 0.205, 20.068], [10.385, 0.02, 19.408], [8.713, 0.889, 15.711], [6.07, 4.195, 12.677], [6.837, 8.935, 14.002], [7.612, 6.556, 15.494], [5.005, 3.767, 19.636], [10.225, 10.185, 13.808], [5.274, 6.169, 18.191], [5.929, 0.564, 13.35], [3.106, 1.546, 14.815], [5.976, 2.324, 12.212], [5.923, 7.163, 14.079], [5.091, 0.337, 19.883], [10.068, 5.295, 16.781], [4.627, 1.855, 18.021], [9.404, 5.268, 14.847], [3.596, 7.238, 18.315], [0.648, 0.16, 11.202], [4.092, 10.423, 13.577], [2.208, 6.273, 11.709], [8.439, 9.398, 12.837], [3.386, 0.19, 16.189]]}, "run_times": ["melt and quench of 2 cells with the learned potential PET-MAD, 64 runs (168 atoms): 2,465 to 4,937 s each on 4 vCPUs (AMD EPYC, Intel Xeon).", "r²SCAN relaxation, 128 runs (168 atoms): 427 to 2,432 s each on 16 vCPUs (AMD EPYC, Intel Xeon).", "HSE06 single point, 4 runs (168 atoms): 837 to 1,033 s each on 16 vCPUs (AMD EPYC)."]}